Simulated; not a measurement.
{"property": "capture of carriers at a defect's level", "host": "zinc-blende GaP", "formula": "GaP", "space_group": "F-43m", "defect": "a vacancy of P", "symbol": "v_P", "level": "(-2/-3)", "series": ["Capture at the levels of v_P in zinc-blende GaP", "Capture at the (-2/-3) level of v_P in zinc-blende GaP, alone and with a neighbouring defect", "Capture at the (-2/-3) level of defects on a site of P in zinc-blende GaP", "Capture at the (-2/-3) level of a vacancy on an anion's site, in several hosts"], "method": "Every value is calculated by DFT, and not measured, in our plane-wave PAW DFT code. Each is under its method's name: the screened hybrid HSE06; DD-r²SCAN, which is r²SCAN with a share of 1/ε∞ = 0.107 of unscreened exact exchange; the middle-range hybrid HISS; or plain r²SCAN, whose gap is too narrow. The cell has 216 sites, on r²SCAN's lattice, with one mean-value k-point and smooth cutoffs centred on 300 eV (HSE06 and HISS) and 360 eV (DD-r²SCAN and r²SCAN). Each charge's start came from a search of many sites, shapes and spins in r²SCAN and HSE06, on an earlier build. HSE06 relaxed those starts. To find two states that a downhill path joins, one charge's structure is then given the other charge and relaxed. Each method relaxed both states at those spins, and followed each along the line through the minima, with closed shells kept unpolarised. Lower electronic states were searched for at both minima's structures, and not at the other points. The points take a looser SCF tolerance than the default, which moved a test's energy by under 0.2 meV. Where the carrier leaves its orbital on the defect, the difference of the two curves is extended as a straight line. Levels have Kumagai and Oba's correction (Phys. Rev. B 89, 195205), and count from that method's own band edges. The ions beyond the cell are added, as a second vibration that a point charge displaces, to the relaxation energies, Huang–Rhys factors, light, barriers and cross-sections. Cross-sections follow Alkauskas, Yan and Van de Walle (Phys. Rev. B 90, 075202), on each method's anharmonic curves. All take HSE06's electron–phonon coupling with the bands within 26 meV of the edge, uncorrected for the cell's charge, and a point charge's Sommerfeld factor at HSE06's harmonic mean mass. That analysis is by our own code. There is no spin–orbit coupling, dispersion term, vibrational entropy or narrowing of the gap by vibrations.", "lab_check": {"result": "This kind missed most of the marks that were set before it was compared with measurements. Only its levels passed. The figures are HSE06's, mostly for Si, Ge and GaN, and no gate oxide or silicon nitride was checked.", "levels": "Passed in HSE06 and DD-r²SCAN, and missed in the other two. 55 of 57 were found, and missed by 0.13 eV on average (10% of the gap), and by up to 0.67. DD-r²SCAN's missed by 0.13, HISS's by 0.18 and r²SCAN's by 0.28. Differences within a host missed by 0.14 eV, which is 90% of their mean size, though those over 0.2 eV had the right sign in 93% of pairs. The only three in oxides (Ga₂O₃ and ZnO) were all about 0.4 eV too shallow (34 to 71% of their depth). HSE06's gaps of GaN and AlN are 8% too narrow, and the other hybrids' 5 to 16% too wide. Oxides' gaps may be further off.", "relaxation_energies": "Missed. 20 were too large by 0.17 eV on average (53% of the measured mean), as an offset and not a factor, and the other hybrids' were larger still. In GaN about 0.07 eV of that comes from how the measured ones are defined. Changes within a host were good to 28%, and those over 0.1 eV had the right sign in 96% of pairs. Ten phonon energies were 37% too low, largely as they leave out the ions beyond the cell.", "light": "Missed. All 16 energies were too low, by 0.45 eV on average (17%; DD-r²SCAN's missed by 12% and HISS's by 11%) and by up to 1.3 in ZnO, though changes over 0.2 eV within a host all had the right sign. Ten widths in GaN were within 11% on average, but their order was unreliable.", "cross_sections": "Missed badly. 30 of 44 got a value. The 16 that release under three times their relaxation energy were off by a median factor of 10, and by up to 10⁵. The other 14 were off by a median factor of about 6,000, and by up to 10¹⁰ or more, nearly all too low, as were all 7 at attractive centres.", "barriers": "Missed. The cross-sections' own had a value for only 11, which missed by 0.02 eV on average, or as much as their size. Of the 16 classical barriers on the curves, 8 were under 0.1 eV, and the rest were 0.12 to 2.3 eV. So a high barrier or a small cross-section here doesn't show that the real capture is slow."}, "known_error": "A random sample, of 69 levels of 25 defects, was repeated in HSE06 in a cell about twice as large, at one k-point. In gaps over 2 eV the levels moved by 0.3% of the gap on average, the relaxation energies by 1.5% of their mean and the barriers by 5% of theirs. In narrower gaps those were 1.3%, 7% and 27%, the last mostly in a few cases. Cross-sections typically moved under twofold, but at worst by over 10⁵ (in Ge). By the later, fuller set of those repeats, about one in nine distances between the minima, and one in seven Huang–Rhys factors, moved by 10% or more. Searching 26 crossings in all coordinates changed their barriers by about 20% of their mean, and lowered 5 by over 0.1 eV. In a small cell, VASP's HSE06 repeated 172 sums of the two relaxation energies to 0.3% of their mean in the wider gaps, and to 0.5% in the narrower. In one more it ended in another electronic state, and was 55% higher. A barrier that rests on an extended curve is rough. Searching 61 defects again, with three times the random moves, found a lower state at 7 of their 183 stable charges (4%).", "definitions": "Q is the mass-weighted distance along the straight line from the higher charge's minimum (x = 0) to the lower's (x = 1). A charge's relaxation energy is its energy at the other's structure above its own minimum. Its phonon energy is from the cell's curvature along Q about that minimum, and its Huang–Rhys factor counts the phonons in its relaxation. A barrier on the curves is the least classical energy at which the two states meet, with the carrier at its band's edge. Tunnelling or a crossing off the line can make a real activation energy far lower, and a repulsive centre's field adds to it. Marcus's is (released − λ)²/4λ, for the mean relaxation energy λ, where the two are within twofold. A capture is inverted if it releases more than the final charge's relaxation energy. Light's energies are vertical ones, between the level and that band's edge. They're given where they lie in the gap and both charges keep the carrier on the defect, and don't show that it glows. A width is at half height, for a Gaussian. It takes one vibration along the line for all those in the cell, and so is narrower than they would give wherever soft and stiff ones both take part. A cross-section is for direct capture by many phonons alone, into one final structure, and is the coefficient over √(3kT/m), with the density-of-states mass. It leaves out capture through excited or hydrogen-like states, other vibrations, Auger capture and light, so a real one can be far larger. The carrier is taken to be in its band, though many oxides trap holes by themselves. A host's atom between the sites, with an empty site beside it, has sometimes just swung aside by about 1 Å, with its bonds whole. A small v is a vacancy.", "notes_with_values_in_HSE06_unless_they_name_another_method": ["Some of these results are doubtful; see the notes after them."], "band_gap_eV": {"HSE06": 2.26, "DD-r²SCAN": 2.35, "HISS": 2.54, "r²SCAN": 1.85}, "level_above_valence_band_eV": {"HSE06": 2.04, "DD-r²SCAN": 2.07, "HISS": 1.54, "r²SCAN": 1.73}, "distance_between_the_minima_u½Å": {"HSE06": 4.99, "DD-r²SCAN": 4.93, "HISS": 18.3, "r²SCAN": 4.59}, "longest_move_of_an_atom_Å": {"HSE06": 0.3, "DD-r²SCAN": 0.3, "HISS": 1.91, "r²SCAN": 0.27}, "part_of_each_relaxation_energy_from_ions_beyond_the_cell_eV": 0.02, "states": [{"charge": -2, "net_spin_μB": 1, "structure_in_HSE06": "A 4-fold site of P is empty. Of the host's other atoms, these have drawn together: Ga–Ga from 3.86 to 2.86 Å and Ga–Ga from 3.86 to 2.72 Å.", "relaxation_energy_eV": {"HSE06": 0.44, "DD-r²SCAN": 0.45, "HISS": 0.31, "r²SCAN": 0.4}, "phonon_energy_meV": {"HSE06": 10, "DD-r²SCAN": 10, "HISS": 12, "r²SCAN": 11}, "Huang_Rhys_factor": {"HSE06": 44.0, "DD-r²SCAN": 43.0, "HISS": 24.0, "r²SCAN": 34.0}}, {"charge": -3, "net_spin_μB": 0, "structure_in_HSE06": "A 4-fold site of P is empty. Of the host's other atoms, these have drawn together: Ga–Ga from 3.86 to 2.86 Å, Ga–Ga from 3.86 to 2.85 Å, Ga–Ga from 3.86 to 2.79 Å and Ga–Ga from 3.86 to 2.79 Å.", "relaxation_energy_eV": {"HSE06": 0.45, "DD-r²SCAN": 0.44, "HISS": 1.4, "r²SCAN": 0.38}, "phonon_energy_meV": {"HSE06": 15, "DD-r²SCAN": 14, "HISS": 11, "r²SCAN": 14}, "Huang_Rhys_factor": {"HSE06": 30.0, "DD-r²SCAN": 29.0, "HISS": 120.0, "r²SCAN": 26.0}}], "electron_capture": {"reaction": "v_P(-2) + e⁻ → v_P(-3)", "centre": "repulsive", "energy_released_eV": {"HSE06": 0.22, "DD-r²SCAN": 0.28, "HISS": 1.0, "r²SCAN": 0.11}, "barrier_on_the_curves_eV": {"HSE06": 0.03, "DD-r²SCAN": 0.02, "r²SCAN": 0.05}, "Marcus's_barrier_eV": {"HSE06": 0.03, "DD-r²SCAN": 0.02, "r²SCAN": 0.05}, "absorbed_light_that_frees_the_carrier_eV": {"HSE06": 0.66, "DD-r²SCAN": 0.73, "HISS": 1.31, "r²SCAN": 0.51}, "direct_multiphonon_cross_section_at_300_K_cm²": {"HSE06": 2.3e-19, "r²SCAN": 1.6e-19}, "in_HSE06": {"coupling_eV_per_u½Å": 0.0081, "coupling_taken_at": "v_P(-2)", "Sommerfeld_factor_at_300_K": 0.0011, "coefficient_at_300_K_cm³_per_s": 4.3e-12, "cross_section_cm²": {"150 K": 1.3e-20, "450 K": 7.2e-19}, "its_activation_energy_near_300_K_eV": 0.08}}, "hole_capture": {"reaction": "v_P(-3) + h⁺ → v_P(-2)", "centre": "attractive", "energy_released_eV": {"HSE06": 2.04, "DD-r²SCAN": 2.07, "HISS": 1.54, "r²SCAN": 1.73}, "barrier_rests_on_an_extended_curve_in": "r²SCAN", "barrier_on_the_curves_eV": {"HSE06": "not found, as the level stops moving", "DD-r²SCAN": "not found, as the level stops moving", "HISS": "not found, as the level stops moving"}, "Marcus's_barrier_eV": {"HSE06": 1.42, "DD-r²SCAN": 1.5, "r²SCAN": 1.15}, "emitted_light_eV": {"HSE06": 1.6, "DD-r²SCAN": 1.63, "HISS": 1.24, "r²SCAN": 1.34}, "doubts_on_the_cross_section": "An attractive centre often captures much faster through its hydrogen-like states.", "direct_multiphonon_cross_section_at_300_K_cm²": {"r²SCAN": "under 1e-24"}, "in_HSE06": {"coupling_eV_per_u½Å": 0.0082, "coupling_taken_at": "v_P(-2)", "Sommerfeld_factor_at_300_K": 20.0}}, "agreement_between_methods": {"the_level_lies": {"in the gap's upper half": "HSE06, DD-r²SCAN, HISS and r²SCAN"}, "the_electron's_capture_is": {"not inverted": "HSE06, DD-r²SCAN, HISS and r²SCAN"}, "the_hole's_capture_is": {"inverted": "HSE06, DD-r²SCAN, HISS and r²SCAN"}, "range_of_λ_among_the_hybrids_as_percent_of_its_mean": 70}, "atoms_in_HSE06": {"orbital_that_takes_the_carrier": "By Löwdin's projections at x = 0.5 and one k-point, which can make like atoms differ, it has 15% on Ga4 (mostly s), 13% on Ga1 (mostly s), 11% on Ga3 (mostly s) and 9% on Ga2 (mostly p), and 7% on the half of the atoms that is furthest from the defect.", "bonds_and_near_distances_that_change_most_Å_from_-2_to_-3": ["Ga2–Ga4 3.259 → 2.787", "Ga1–Ga3 3.247 → 2.855", "Ga2–P3 2.440 → 2.590", "P4–Ga3 2.439 → 2.563", "P2–Ga4 2.451 → 2.571", "Ga1–Ga2 3.383 → 3.270", "P1–Ga1 2.456 → 2.565", "Ga4–Ga3 3.399 → 3.315"], "shortest_distances_between_a_vacancy's_neighbours_Å": ["Ga–Ga 2.72 → 2.79 (3.86 in the perfect crystal)", "Ga–Ga 2.86 → 2.86 (3.86 in the perfect crystal)", "Ga–Ga 3.26 → 2.79 (3.86 in the perfect crystal)", "Ga–Ga 3.25 → 2.85 (3.86 in the perfect crystal)", "Ga–Ga 3.38 → 3.27 (3.86 in the perfect crystal)", "Ga–Ga 3.40 → 3.31 (3.86 in the perfect crystal)"], "columns": "atom | place at x = 0, in Å from the defect's middle | move to x = 1, in Å | moments at x = 0 and 1, in μB | Bader charges likewise", "nearest_atoms": ["Ga1 | 1.06 -0.94 1.29 | 0.10 0.12 -0.14 | 0.14 0.00 | 0.56 0.54", "Ga2 | -1.01 -0.90 -1.38 | -0.14 0.14 0.22 | 0.06 0.00 | 0.66 0.59", "Ga3 | 1.02 0.91 -1.38 | 0.14 -0.10 0.19 | 0.07 0.00 | 0.65 0.56", "Ga4 | -1.07 0.95 1.30 | -0.12 -0.15 -0.15 | 0.16 0.00 | 0.58 0.56", "P1 | 0.02 -2.66 2.71 | 0.03 0.06 -0.07 | 0.00 0.00 | -0.97 -0.95", "P2 | -0.02 2.66 2.72 | -0.03 -0.07 -0.09 | 0.01 0.00 | -0.97 -0.95", "P3 | 0.00 -2.67 -2.72 | -0.05 0.09 0.09 | 0.00 0.00 | -0.97 -0.95", "P4 | 0.00 2.67 -2.72 | 0.06 -0.07 0.07 | 0.00 0.00 | -0.97 -0.95", "P5 | 2.73 -0.04 -2.76 | 0.04 0.01 -0.01 | 0.03 0.00 | -0.98 -0.99", "P6 | -2.73 -0.01 2.77 | -0.04 -0.02 0.00 | 0.04 0.00 | -0.98 -0.99"]}, "curves_in_HSE06": {"columns": "x | Q in u½Å | the cell's energy in eV above its own minimum, of v_P(-2) | of v_P(-3). Brackets mark a point that the curve leaves out, as one charge's electrons are changing their state there or before it, and a dash one that wasn't obtained.", "points": ["-2.26 | -11.31 | 2.612 | –", "-1.77 | -8.84 | 1.415 | –", "-1.41 | -7.06 | 0.800 | –", "-0.62 | -3.11 | 0.104 | (0.802)", "0.00 | 0.00 | 0.000 | 0.426", "0.25 | 1.25 | 0.022 | 0.265", "0.50 | 2.50 | 0.096 | 0.130", "0.75 | 3.74 | 0.233 | 0.036", "1.00 | 4.99 | (0.420) | 0.000", "1.51 | 7.52 | (0.539) | 0.198", "1.85 | 9.25 | – | 0.653", "2.18 | 10.88 | – | 1.459", "2.48 | 12.38 | – | 2.672"]}, "host_crystal": {"primitive_cell_Å": ["2.7260 -2.7260 0.0000", "-2.7260 0.0000 -2.7260", "2.7260 2.7260 0.0000"], "supercell_matrix": [[-3, -6, -3], [-3, 0, 3], [-3, 0, -3]], "nearest_image_Å": 16.4, "means_over_directions_in_r²SCAN": {"optical_permittivity": 9.38, "static_permittivity": 11.4, "mean_longitudinal_optical_phonon_meV": 49}, "masses_of_one_band_and_valley_in_HSE06": {"electron": {"density_of_states": 0.38, "harmonic_mean": 0.3}, "hole": {"density_of_states": 0.66, "harmonic_mean": 0.23}}}, "notes_on_the_results": {"notes_with_values_in_HSE06_unless_they_name_another_method": ["v_P(-2) is never the lowest charge (a negative U), by at least 0.03 eV: -1 and -3 are equal at 2.07 eV from the valence band's edge.", "The search for starts, in HSE06 or r²SCAN, met a state well under its own lowest v_P(-3), at this charge or another, in which the host had rearranged further or another defect had formed. That state wasn't taken as a start.", "In HSE06, DD-r²SCAN and HISS the level stops moving along the line before it reaches the valence band. An excited state, which an extended curve may follow, or other motions could still take it there, so this doesn't show that holes are captured slowly.", "In HSE06, DD-r²SCAN, HISS and r²SCAN the carrier changes its orbital on the defect between the minima. The curves keep to one orbital, so barriers beyond that change are less sure.", "In HISS an atom ended over 0.25 Å from its start, so the values are for another structure than HSE06's.", "In HISS an atom moves by over 0.6 Å, so one straight vibration describes the change only roughly.", "In this host bonds that should be equal can come out slightly unequal. "]}, "run_times": ["HSE06 relaxation and search for lower electronic states in our DFT code, 3 runs (215 atoms): 23 to 40 s each on one H100.", "HSE06 in our DFT code: both charges' relaxations, the points of both curves, and the searches for lower electronic states (215 atoms): 204 s on one H100.", "HSE06 relaxation of the perfect supercell, and band edges in the primitive cell, in our DFT code (216 atoms): 12 s on one H100.", "HSE06 electron–phonon couplings with the band edges in our DFT code (215 atoms): 241 s on one H100.", "DD-r²SCAN in our DFT code: both charges' relaxations, the points of both curves, and the searches for lower electronic states (215 atoms): 384 s on one H100.", "DD-r²SCAN relaxation of the perfect supercell, and band edges in the primitive cell, in our DFT code (216 atoms): 23 s on one H200.", "HISS in our DFT code: both charges' relaxations, the points of both curves, and the searches for lower electronic states (215 atoms): 402 s on one H100.", "HISS relaxation of the perfect supercell, and band edges in the primitive cell, in our DFT code (216 atoms): 26 s on one H100.", "r²SCAN in our DFT code: both charges' relaxations, the points of both curves, and the searches for lower electronic states (215 atoms): 1,152 s on 32 vCPUs (AMD EPYC).", "r²SCAN relaxation of the perfect supercell, and band edges in the primitive cell, in our DFT code (216 atoms): 112 s on 32 vCPUs (Intel Xeon)."]}